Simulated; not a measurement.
{"formula": "Ag3VSe2S2", "space_group": "Cmm2", "property": "surface energy and band edges", "of": {"face": "(1 1 0)", "termination": "half a plane of Ag, with Se at 1.55 Å beneath it as cut"}, "method": {"name": "r²SCAN+rVV10 on a slab, with HSE06 for the band edges that are marked so", "program": "dft", "known_error": "In our tests on ten faces, ionisation energies were on average 0.4 eV off in HSE06 and 0.8 in r²SCAN, and up to 1.1 and 1.7 too low (MgO), and seven faces' affinities 0.3 and 0.4 eV off on average, and up to 0.9 and 1.2; the surface energy is untested."}, "notes": ["The band edges are the crystal's own, and leave out the face's states in the gap.", "The cut leaves half of one plane on each side, and a face that ends in a whole plane can have very different values.", "The slab is bare and stoichiometric. A learned potential (PET-OMat) chose its cut and starting positions, from which r²SCAN+rVV10 relaxed it, with its middle held. A reconstruction may have been missed.", "The remaining notes are on the crystal's structure and ground state.", "r²SCAN+rVV10 puts Cu's and Ag's filled d levels too high, so such a compound's gap is typically 0.6 to 1.1 eV too narrow, and can close."], "caution": "Some of these results are doubtful; see the notes after them.", "values": {"surface_energy_J_per_m2": 0.42, "ionisation_energy_eV": 4.34, "electron_affinity_eV": 3.55, "ionisation_energy_hse06_eV": 4.61, "electron_affinity_hse06_eV": 3.02, "gap_at_face_eV": 0.54, "empty_surface_states_below_conduction_bottom_eV": 0.25, "tensile_surface_stress_averaged_over_directions_N_per_m": 0.2, "outer_atoms_move_out_from_slab_middle_A": {"Ag": -0.22}}, "structure": {"cell": {"a": 8.184, "b": 8.775, "c": 5.996}, "sites": [["Ag", "2a", 0, 0, 0], ["Ag", "4c", 0.25, 0.25, 0.5033], ["V", "2a", 0, 0, 0.4994], ["Se", "4d", 0.2411, 0, 0.7286], ["S", "4e", 0, 0.2061, 0.2837]], "relaxed_in": "r²SCAN+rVV10", "starting_structure": "a calculated one from the Open Quantum Materials Database", "slab": {"atoms": 64, "thickness_A": 23.9, "surface_cell": {"a": 8.48, "b": 8.48, "gamma": 90.0}}}, "ground_state": {"method": "r²SCAN+rVV10", "program": "dft", "energy_above_hull_meV_per_atom": 102, "magnetic_order": "none"}, "notes_on_the_results": {"notes": ["The cut breaks 2.8 Ag–S (2.46 Å) and 2.8 Ag–Se (2.58 Å) bonds per nm², besides 2.8 Ag–V (3.00 Å) contacts, for the two new faces together.", "Another cut of this face, which the learned potential puts about as low or lower, wasn't calculated to the end or failed a check."]}, "run_times": {"this_property": ["The learned potential PET-OMat, first guess at the structure, which DFT may not use (8 atoms): 12 s on 4 vCPUs (AMD EPYC).", "The learned potential PET-OMat, screening and relaxations of candidate slabs, 4 runs (at most 128 atoms): from 45 s (1 face) to 5.4 min (12 faces) on 16 vCPUs (AMD EPYC), summing to 9.5 min.", "r²SCAN+rVV10 single point, 25 runs: from 13 s (16 atoms, 96 k-points) to 2.5 min (48 atoms, 49 k-points, cell with vacuum) on 16 vCPUs (AMD EPYC), summing to 26 min.", "r²SCAN+rVV10 single point, 5 runs: from 17 s (8 atoms, 150 k-points) to 31 s (24 atoms, 6 k-points, cell with vacuum) on 4 vCPUs (AMD EPYC), summing to 1.8 min.", "r²SCAN+rVV10 relaxation in a fixed cell, 10 runs (cell with vacuum): from 35 s (32 atoms, 9 k-points, 5 steps) to 3.6 min (48 atoms, 25 k-points, 9 steps) on 16 vCPUs (AMD EPYC), summing to 14 min.", "r²SCAN+rVV10 single point with band energies, 4 runs (cell with vacuum): from 1.7 min (40 atoms, 20 k-points, bands at 29 k-points) to 2.6 min (48 atoms, 49 k-points, bands at 13 k-points) on 16 vCPUs (AMD EPYC), summing to 8.7 min.", "r²SCAN+rVV10 single point with band energies, 2 runs (8 atoms, bands at 1 k-point): 14 s (105 k-points) and 15 s (108 k-points) on 4 vCPUs (AMD EPYC).", "HSE06 single point with band energies (8 atoms, 105 k-points, bands at 7 k-points): 54 s on 16 vCPUs (AMD EPYC).", "HSE06 single point, 4 runs (cell with vacuum): from 72 s (24 atoms, 6 k-points) to 3.1 min (32 atoms, 9 k-points) on 16 vCPUs (AMD EPYC), summing to 9.1 min.", "Together these used 18 vCPU-hours.", "These runs were for 7 cuts of its faces together."]}}